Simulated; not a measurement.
{"formula": "GaAlN2", "space_group": "I-42d", "property": "point defect", "of": {"defect": "interstitial Al"}, "method": {"name": "HSE06 supercell at one k-point, with the atoms held where r²SCAN left them after a search in PBEsol, and corrected for its size", "program": "VASP 6.6.1, with our DFT code for the band gap and the permittivities, and pydefect 0.10.1 for the correction", "known_error": "This sort of defect wasn't checked systematically, but donors' levels deeper than 0.1 eV were 0.3 eV from measured ones on average, and anion vacancies' 0.5 eV."}, "notes": ["Each charge's spin was chosen in PBEsol, at a k-point that splits degenerate levels, so a higher one may be the true one. Only its likeliest places were calculated, so a lower one may have been missed. Only the nearest neighbours are listed, so longer bonds may be left out.", "The remaining notes are on the crystal's structure and ground state.", "The gap in r²SCAN is typically 20 to 30% too narrow, by our tests."], "caution": "Some of these results are doubtful; see the notes after them.", "structure": {"cell": {"a": 4.432, "c": 8.871}, "sites": [["Ga", "4a", 0, 0, 0], ["Al", "4b", 0, 0, 0.5], ["N", "8d", 0.2626, 0.25, 0.125]], "relaxed_in": "r²SCAN", "starting_structure": "a calculated one from the Alexandria database"}, "values": {"host_band_gap_eV": 4.23, "stable_charges": [3, 2, 0, -1], "transition_levels": [{"charges": "+3/+2", "above_valence_band_eV": 3.43, "below_conduction_band_eV": 0.8}, {"charges": "+2/0", "above_valence_band_eV": 3.58, "below_conduction_band_eV": 0.65}, {"charges": "0/-1", "above_valence_band_eV": 4.13, "below_conduction_band_eV": 0.1}]}, "ground_state": {"method": "r²SCAN", "program": "our DFT code", "energy_above_hull_meV_per_atom": 14, "magnetic_order": "none"}, "notes_on_the_results": {"notes": ["Charges from +3 to −1 were calculated, in a supercell of 80 atoms whose images lie 9.9 Å apart. There, at one mean-value k-point, away from Γ, VASP relaxed 16 defect structures with PBEsol, and then, with r²SCAN, the best at each charge that the defect held. A relaxation stops, often at its first step in the second functional, once it is predicted to gain under 4 meV more in the first or 8 meV in the second, and that gain is counted. One that runs out of steps may have up to 50 meV left. The size correction (after Kumagai and Oba) uses a static permittivity of 8.9.", "VASP then ran HSE06 on five of the defect's structures and on the perfect cell, with the atoms held. Those are the states that were stable in r²SCAN or might become so, and the hybrid hasn't tested any other charge. The valence-band top is the perfect cell's highest level, moved by r²SCAN's step from its k-point to the true top, and the gap of 4.2 eV is HSE06's by our DFT code.", "As the Fermi level rises through the gap, the defect's charge goes from +3 to +2, then 0, then −1. (+3/+2) lies 3.43 eV above the valence-band top and 0.80 eV below the conduction-band bottom. (+2/0) lies 3.58 eV above the valence-band top and 0.65 eV below the conduction-band bottom. It takes more than one electron at once (negative U), and there the charge +1 lies 0.17 eV higher. (0/−1) lies 4.13 eV above the valence-band top and 0.10 eV below the conduction-band bottom.", "Counting from the valence-band top, the study from r²SCAN's energies, in the same gap, has (+3/+2) at 2.96 eV; (+2/0) unsettled at 3.82 eV; (0/−1) at 4.18 eV. That study's energy at a charge of +2 isn't plain r²SCAN's, whose self-interaction tends to spread a carrier. The trapped electron's energy is taken from its orbital, as calculated in the same structure without that carrier. Not all of that study's levels are settled.", "At a charge of +3, it has 4 N at 1.83 Å. At a charge of +2, with one unpaired electron and 74% of the atoms' spin on one Ga and two N, it has 4 N at 1.90 Å and 1 Ga at 2.30 Å. At a charge of 0, with one unpaired electron and 37% of the atoms' spin on one Ga, it has 4 N at 1.89 to 2.11 Å and 1 Ga at 2.25 Å. At a charge of −1, it has 4 N at 1.87 to 2.17 Å and 1 Ga at 2.25 Å.", "With self-interaction taken out, the study in r²SCAN traps an electron 1.27 eV from the conduction-band bottom, at a charge of +2. Methods can differ by half an eV or more on such a carrier, even on one structure.", "The level (0/−1) lies so near the conduction-band bottom that the charge −1 may not be stable. HSE06 often makes so wide a gap too narrow, by a few tenths of an eV or, in the widest, by over 2 eV, so levels may lie further from one edge or both than is given, and one just inside the true gap may be missed.", "The remaining notes are on the crystal's structure and ground state.", "Another structure of this formula, one from the Materials Project in space group P3m1, lies 6 meV per atom below the crystal."]}, "run_times": {"this_property": ["Our DFT code, r²SCAN single point (8 atoms, 5×5×5 k-mesh): 5 s on 4 vCPUs (AMD EPYC).", "Our DFT code, HSE06 single point with band energies (8 atoms, 75 k-points, bands at 1 k-point): 14 s on 16 vCPUs (AMD EPYC).", "Our DFT code, r²SCAN single point with band energies (8 atoms, 245 k-points, bands at 4 k-points): 5 s on 4 vCPUs (AMD EPYC).", "Our DFT code, r²SCAN DFPT Γ-point phonons, permittivity and Born charges with their ground state (8 atoms, 5×5×5 k-mesh, further k-points of its own for the field's response): 22 s on 4 vCPUs (AMD EPYC).", "pydefect, finite-size charge corrections, 25 runs: 2 to 4 s each on 4 vCPUs, summing to 56 s.", "Its runs, timed or not, include those on the perfect crystal, and the semilocal search for the defect's structures."]}}